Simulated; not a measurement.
{"step": "Al(CH3CH(CH2)CH3)3F* → Al(CH3CH(CH2)CH3)2F* + CH3CH(CH2)CH3*", "abbreviations": {"CH3CH(CH2)CH3": "isobutyl, C4H9"}, "face": "D0₂₃-ZrAl₃(110)", "about": "Part of a network of reactions for the thermal atomic layer deposition of ZrAl3 on itself. The slab was cut from the crystal at rev-vdW-DF2's lattice (a = 4.007, c = 17.296 Å), and is 8.6 Å thick, with its lowest 57% of atoms held and Al outermost. In rev-vdW-DF2 it had the lowest surface energy of 26 endings of 5 low-index faces that aren't polar, each in its smallest cell, at chemical potentials midway between those of the film's equilibria with its two neighbouring solids. In rev-vdW-DF2's tests of this slab with Cl, CO and an adatom, a finer k-mesh than the energies' moved an energy of adsorption by up to 0.03 eV (1.9%), a wider cell (where the site was the same) by 0.01 eV (0.7%), and more held layers by 0.05 eV (3.6%), where the percentages are of those energies' mean size. The film is taken to be this form of the crystal, though it may grow in another, or be amorphous.", "method": "Plane-wave PAW DFT in our DFT code. rev-vdW-DF2 made the structures and vibrations, from starts that learned potentials proposed, and r²SCAN+rVV10, optB88-vdW and RPBE are single points on those structures. optB88-vdW is close kin to rev-vdW-DF2, so their agreement shows little, and RPBE has no dispersion, so it binds large fragments too weakly. A star marks what is adsorbed. Each fragment is alone in its cell on a clean face, where a film that grows is crowded and rough. Energies are electronic, with no zero-point energy unless they say so. The slab is Al110Zr30, with its lowest 80 atoms held, in a cell of 2.45 nm² by 27.5 Å, with a dipole correction. Its k-mesh is 2×2 shifted for structures and 2×2 shifted for energies, which are extrapolated from a Gaussian smearing of 0.2 eV. Each energy had a search for lower electronic states. rev-vdW-DF2's also tested for a magnet, and the other methods have spin only where it found one. Wavenumbers are with the slab held still, so by the reduced mass the stretch of a bond to one of its atoms is too low, by up to about half where that atom is much the lighter. Reactants and products are each at their lowest found, and apart, from runs that aren't among those timed here. Atoms count as bonded within 1.22 times the sum of their covalent radii plus 0.1 Å, and hollows of different stacking aren't told apart.", "search": "The learned potential PET-MAD began 18 scans and 40 guesses with the bonds half made, and refined the lowest, which it also tried at 24 other places. Another learned potential climbed from 32 copies of the lowest tops. DFT tried 4 of the lowest paths, and a lower one may exist. Moves between sites and conformers are taken to be faster than the step. One calculator jumped between all these structures, which is the likely cause of any warning on its trajectory's energy.", "known_errors": ["Against 15 barriers of small molecules on Ru, Rh, Ir and NiAl, derived from measurements (three are those of functionals that match molecular beams, one of them RPBE), the mean absolute error was 0.41 eV (46% of the mean size) in rev-vdW-DF2, 0.50 (55%) in r²SCAN+rVV10, 0.35 (39%) in optB88-vdW and 0.16 (18%) in RPBE. On average rev-vdW-DF2 put the 7 from the gas 0.56 eV (77%) too low, the 5 splittings on the surface 0.29 eV (31%) too low and the 3 recombinations 0.28 eV (22%) too high. In rev-vdW-DF2, 29 differences between them of over 0.2 eV (0.87 on average) were 58% off, and 86% had the right sign. So rev-vdW-DF2 missed our pass mark (0.2 eV and 25%, with differences under 50% off and 85% right in sign). RPBE met it. Trends between faces are barely tested. No measured case had a halogen, a precursor or a large ligand, or was on Mo or a silicide.", "In all 26 whole reactions that were checked against tabulated enthalpies (of metal halides, carbonyls and RuO₄), all four methods put the way from the gaseous precursor to the film too far uphill, by a mean 1.6 to 1.9 eV a molecule (47% to 57% of the mean size). Their spread doesn't show this error, and how it's shared among the steps is unknown.", "A random 162 steps were searched again on PET-MAD alone, about three times as hard and from another seed. In rev-vdW-DF2 its top was over 0.1 eV lower (about 14% of a typical barrier) in 24, and that much higher in 11. Only 10 of the lower ones were converged saddles that lead to the products, and those were at most 0.5 eV lower.", "As a test of the program alone, VASP made r²SCAN+rVV10 single points on the same structures for 1099 steps of smaller fragments without spin. Its barriers differed from our DFT code's by a mean 0.004 eV (0.6% of their mean size), and by at most 0.03."], "outcome": "The top is a saddle that was converged on DFT's forces, with a negative curvature along its mode. DFT relaxations from its two sides gave the structures before and after it. Those could stop at 0.05 eV/Å, so either may be a shelf and no true minimum.", "top_above_the_reactants_eV": {"r²SCAN+rVV10": 0.73, "optB88-vdW": 0.66, "RPBE": 0.84}, "reaction_energy_eV": {"rev-vdW-DF2": -0.32, "r²SCAN+rVV10": -0.35, "optB88-vdW": -0.15, "RPBE": -0.21, "range": "0.20 eV, 78% of their mean size (0.20 eV without RPBE)", "signs": "agree"}, "rates": {"about": "By transition-state theory, at kT/h over the highest in free energy of the top and the two sides, with no tunnelling, diffusion or count of equivalent paths. Where two fragments meet, a constant is per site, and is to be multiplied by both coverages. The adsorbate's atoms vibrate harmonically on a rigid slab, with imaginary modes and those under 50 cm⁻¹ raised to that, which understates the entropy of what is loosely bound.", "°C": [200, 300, 400], "forward": {"rev-vdW-DF2_zero_point_change_to_the_top_eV": -0.03, "rev-vdW-DF2_prefactor_over_the_top_at_300_°C_per_s": "4.8e+12", "log10_rate_constant_per_s": {"rev-vdW-DF2": [6.1, 7.3, 8.1], "r²SCAN+rVV10": [5.1, 6.5, 7.4], "optB88-vdW": [5.9, 7.1, 8.0], "RPBE": [4.0, 5.6, 6.7], "range": [2.1, 1.7, 1.4], "range_without_RPBE": [1.0, 0.8, 0.7]}}, "backward": {"rev-vdW-DF2_zero_point_change_to_the_top_eV": 0.0, "rev-vdW-DF2_prefactor_over_the_top_at_300_°C_per_s": "4.1e+12", "log10_rate_constant_per_s": {"rev-vdW-DF2": [2.3, 4.2, 5.4], "r²SCAN+rVV10": [1.1, 3.1, 4.6], "optB88-vdW": [4.0, 5.5, 6.6], "RPBE": [1.5, 3.4, 4.8], "range": [2.9, 2.4, 2.0], "range_without_RPBE": [2.9, 2.4, 2.0]}}}, "in_rev-vdW-DF2": {"apart": {"Al(CH3CH(CH2)CH3)3F*": "C to 1 Al; F to 1 Al", "Al(CH3CH(CH2)CH3)2F*": "Al to 3 Al and 1 Zr; C to 1 Al; F to 1 Al", "CH3CH(CH2)CH3*": "C to 1 Al"}, "along_the_path": {"before": {"eV_against_the_top_on_the_structures_mesh": -0.48, "parting_Al1–C28_Å": 2.02, "bonded": "F to 1 Al"}, "top": {"eV_against_the_top_on_the_structures_mesh": 0.0, "parting_Al1–C28_Å": 2.27, "bonded": "C to 1 Al; F to 1 Al"}, "after": {"eV_against_the_top_on_the_structures_mesh": -0.73, "parting_Al1–C28_Å": 3.38, "bonded": "Al to 2 Al and 1 Zr; C to 1 Al; F to 1 Al"}}, "at_the_top": {"bonds_to_the_slab_Å": {"C28–Al(s)": [2.3], "F41–Al(s)": [1.87]}, "own_bonds_Å": {"Al1–C2": 1.99, "C2–C5": 1.54, "C5–C7": 1.53, "C5–C11": 1.53, "Al1–C15": 1.98, "C15–C18": 1.54, "C18–C20": 1.53, "C18–C24": 1.53, "Al1–C28": 2.27, "C28–C31": 1.54, "C31–C33": 1.54, "C31–C37": 1.53, "Al1–F41": 1.86}, "bader_charge_e": -1.01, "bader_charges_e": {"Al1": 2.29, "C2": -0.66, "C5": 0.08, "C7": 0.02, "C11": 0.02, "C15": -0.65, "C18": 0.08, "C20": 0.02, "C24": 0.02, "C28": -0.82, "C31": 0.09, "C33": 0.01, "C37": 0.02, "F41": -0.97}, "work_function_eV": {"clean": 4.21, "with_it": 4.13}, "largest_move_of_a_slab_atom_Å": 0.27, "wavenumbers_cm-1": "370i 35 36 39 41 52 56 60 72 75 90 105 113 124 141 153 170 181 195 228 239 242 250 260 271 276 286 317 333 355 382 384 398 410 421 433 458 581 609 639 657 675 776 801 804 831 863 887 897 897 927 930 933 936 939 943 995 1002 1050 1054 1090 1136 1142 1145 1153 1162 1165 1177 1186 1272 1281 1287 1298 1302 1307 1321 1340 1342 1347 1358 1362 1373 1389 1392 1423 1426 1429 1431 1435 1438 1443 1445 1447 1450 1454 1455 2704 2848 2872 2877 2879 2911 2912 2913 2913 2915 2920 2920 2929 2941 2968 2970 2973 2976 2977 2982 2987 2989 2992 2993 3001 3035 3044", "structure_Å": "Al1 0.00 0.00 3.07; C2 1.84 -0.01 3.82; H3 2.29 0.98 3.64; H4 1.80 -0.12 4.92; C5 2.79 -1.09 3.25; H6 2.76 -1.04 2.14; C7 2.36 -2.50 3.67; H8 3.03 -3.26 3.25; H9 1.34 -2.73 3.34; H10 2.39 -2.60 4.77; C11 4.25 -0.84 3.67; H12 4.59 0.15 3.33; H13 4.92 -1.60 3.24; H14 4.35 -0.87 4.76; C15 -1.60 -0.81 3.90; H16 -1.79 -0.45 4.93; H17 -1.28 -1.87 4.03; C18 -2.92 -0.80 3.11; H19 -2.68 -0.92 2.02; C20 -3.68 0.52 3.26; H21 -4.61 0.51 2.66; H22 -3.96 0.68 4.31; H23 -3.08 1.39 2.94; C24 -3.83 -1.97 3.46; H25 -4.76 -1.96 2.85; H26 -4.12 -1.93 4.52; H27 -3.32 -2.94 3.29; C28 -0.34 2.09 2.26; H29 -1.16 1.61 1.70; H30 0.69 1.88 1.95; C31 -0.59 3.13 3.36; H32 -1.54 3.65 3.09; C33 -0.77 2.56 4.78; H34 -1.61 1.86 4.83; H35 -0.97 3.38 5.49; H36 0.14 2.05 5.12; C37 0.53 4.17 3.37; H38 0.36 4.93 4.15; H39 1.50 3.69 3.57; H40 0.61 4.70 2.40; F41 0.14 -1.18 1.64; Al(s) -0.15 3.14 0.22; Al(s) 0.09 -1.80 -0.13"}}, "notes": ["Whatever has over nine atoms other than H is in a wider cell than the rest. Each energy is taken against its own cell's clean slab."], "run_times": ["a search for a fragment's poses with the learned potential PET-MAD (181 atoms): 1,618 s on 16 vCPUs (AMD EPYC).", "a search for a step's saddles with the learned potential PET-MAD (181 atoms): 3,237 s on 16 vCPUs (AMD EPYC).", "rev-vdW-DF2 search for a saddle and its ends in our DFT code, with the learned potential PET-MAD choosing the steps, 2 runs (181 atoms): 836 to 7,354 s each on 16 vCPUs (AMD EPYC, Intel Xeon).", "rev-vdW-DF2 relaxation of a slab in our DFT code (140 atoms): 65 s on 16 vCPUs (AMD EPYC).", "rev-vdW-DF2 single point on a slab in our DFT code, with a search for lower electronic states, 3 runs (140 to 181 atoms): 54 to 732 s each on 16 vCPUs (AMD EPYC, Intel Xeon).", "r²SCAN+rVV10 single point on a slab in our DFT code, with a search for lower electronic states, 2 runs (140 to 181 atoms): 185 to 318 s each on 16 vCPUs (AMD EPYC, Intel Xeon).", "optB88-vdW single point on a slab in our DFT code, with a search for lower electronic states, 2 runs (140 to 181 atoms): 62 to 87 s each on 16 vCPUs (AMD EPYC, Intel Xeon).", "RPBE single point on a slab in our DFT code, with a search for lower electronic states, 2 runs (140 to 181 atoms): 33 to 52 s each on 16 vCPUs (AMD EPYC).", "searches for saddles and their ends with a learned potential, and not DFT (181 atoms): 28 s on one shared H100.", "rev-vdW-DF2 force constants of an adsorbate by finite differences in our DFT code, 7 runs (181 atoms): 1,138 to 3,461 s each on 16 vCPUs (AMD EPYC, Intel Xeon)."]}